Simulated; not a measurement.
{"title": "On amorphous HfOF₂, one Hf atom takes 1 NMe₂ in exchange for the surface's halide", "sort": "ligand exchange", "process": "A model of a step in thermal atomic layer etching. Materials and reagents are varied systematically, so this pair needn't be a known or workable etch.", "surface": "amorphous HfOF₂. The reacting atom is one of the top Hf atoms, chosen for its bonds to F. As prepared it has 6 F as neighbours, of which 1 F is terminal. But the starting surface here is a rebuilt form that a search found, 0.24 eV below the prepared one in r²SCAN+rVV10, in which the Hf atom has moved 2.1 Å and has 6 F and 1 O as neighbours.", "notation": "Each energy is that of its equation's right side less the left, so it's negative where energy is released. What isn't in square brackets is a gas. NMe₂ is dimethylamide.", "series": [{"series": "On fluorides and fluorinated surfaces, a metal atom takes 1 NMe₂ in exchange for the surface's halide", "what_changes": "the surface", "here": "amorphous HfOF₂"}, {"series": "On amorphous HfOF₂, one Hf atom takes 1 of an anionic ligand in exchange for the surface's halide", "what_changes": "the ligand", "here": "NMe₂"}, {"series": "On amorphous HfOF₂, one Hf atom takes one NMe₂ after another", "what_changes": "their number", "here": 1}], "method": {"slab": "The slab is the lowest of 16 melts that were quenched within about 25 ps by the learned potential PET-MAD with D3(BJ). Both its sides were relaxed in r²SCAN+rVV10 before its lowest atoms were held. For this record DFT relaxed all but the 36 held atoms of the slab's 104 (Hf₂₆O₂₆F₅₂), in a periodic cell of 11.80 by 11.80 Å at 90° (1.39 nm²) that is 32.5 Å high.", "dft": "Plane-wave PAW DFT in our DFT code, with a cutoff of 570 eV (around which the plane waves fade out), the Γ point alone, Gaussian smearing of 0.02 eV and a dipole correction. Each gas is one molecule in a box, at the same cutoff. Structures were converged on r²SCAN+rVV10's own forces, to 0.03 eV/Å unless a doubt says otherwise, by our optimiser, in which a learned potential only chooses the next point. Each energy is then a single point with a search for lower electronic states, magnetic ones included. The values in HSE06-D3(BJ), rev-vdW-DF2, RPBE and ωB97M-V are such single points on r²SCAN+rVV10's structures, and not those methods' own minima or saddles. RPBE has no dispersion term, so can put a state that dispersion binds, as it does a large adsorbed molecule, far too high.", "search": "Each changed surface was searched with the potential PET-MAD-S 1.6, learned from r²SCAN without spin, with D3(BJ) added, in 144 to 624 relaxations from random starts, short hot dynamics, ligands placed anew and hops of anions. Only forms in which every ligand is whole and bonded to the reacting atom, and no other metal atom has moved by over 1.6 Å, were counted. Those counts include a deeper search, from new starts and with more moves of anions, for the surface without its Hf atom and 4 F. The vacancy was also searched without the limit on moves, which gained 0.1 eV at most. More starts were then made from these states' forms and their relatives' (with other ligands, or more or fewer, on this slab or a like one), and most were first relaxed and ranked with a second learned potential. Such a start led DFT to the given form of [the starting surface] and [the surface with 1 NMe₂ on its Hf atom and 1 F fewer]. This record's counts and times leave out that ranking, and the starts that weren't kept. Molecules' shapes and spins were searched with the learned potential OrbMol-v2. DFT relaxed the lowest one or few of each, and its own lowest is given. A lower form may exist."}, "known_errors": ["This sort missed our check against the temperatures at which chlorosilanes and TiCl₄ begin to etch fluoride powders, which tests only an order. Over 17 cases, the energy of an atom's whole removal from one flat face in r²SCAN+rVV10 put 28 of 38 like pairs (74%) in the measured order, where the mark was 75% and chance gives 50%. Those cases rest on seven slabs, and no other ligand or sort of surface was tested.", "A search with twice the effort and another seed led DFT to a form of one of the changed surfaces over 0.1 eV lower in 11 of 46 repeated cases (by up to 1.33 eV). Those repeats were made without any deeper search. On halides, slabs with 1.5 to 2.1 times the atoms changed 12 cases' energies by 0.076 eV on average (2.1% of their mean size), and by at most 0.22. VASP, on the same structures and where it found the same total moments, changed 26 cases' energies by 0.035 eV on average (1.3% of their mean size), and by at most 0.18. A finer k-mesh changed 24 cases' energies by 0.007 eV on average (0.2% of their mean size), and by at most 0.08.", "With two or more ligands on the atom, one search alone can miss a far lower form. ", "Molecules and crystals passed our check of the changes between like cases, against measured or tabulated enthalpies, which include the vibrations that these energies lack. r²SCAN+rVV10's mean errors, with their shares of the enthalpies' mean size, were 0.17 eV (5%) for 19 sublimations of halides, 0.10 eV (9%) for 13 gaseous dimers and adducts, 0.31 eV (33%) for 9 gas reactions that each exchange two to four F for Cl (half of it from InF₃ alone) and 0.33 eV (35%) for 4 reactions that form gaseous acetylacetonates. In the first two groups its values mostly lie above the enthalpies. On r²SCAN+rVV10's structures the four shares were 4, 8, 50 and 52% in HSE06-D3(BJ); 11, 10, 39 and 46% in rev-vdW-DF2; 43, 42, 41 and 53% in RPBE; 4, 5, 35 and 24% in ωB97M-V.", "Energies are electronic ones, extrapolated to no smearing, with no zero-point, thermal or entropy terms and no spin–orbit coupling. They hold for this slab and coverage, and the slab's size wasn't varied for this case.", "These are differences between minima. No barrier was calculated, nor any decomposition of the ligands, and each gas is the one written molecule, though some would condense or form larger ones."], "doubts": ["An amorphous surface has many unlike sites, and this is one site of one small model."], "values": [{"quantity": "energy to take up the last ligand from its acid", "definition": "[the starting surface] + HNMe₂ → [the surface with 1 NMe₂ on its Hf atom and 1 F fewer] + HF", "eV": {"r²SCAN+rVV10": 0.54, "HSE06-D3(BJ)": 0.38, "rev-vdW-DF2": 0.46, "RPBE": 0.9, "ωB97M-V": 0.5}, "agreement": "The 4 methods with dispersion agree on the sign, and span 0.16 eV, or 30% of r²SCAN+rVV10's value. RPBE, without dispersion, has the same sign as r²SCAN+rVV10."}, {"quantity": "energy for the atom to leave with its ligands", "definition": "[the surface with 1 NMe₂ on its Hf atom and 1 F fewer] → [the surface without its Hf atom and 4 F] + HfF₃(NMe₂)", "eV": {"r²SCAN+rVV10": 3.75, "HSE06-D3(BJ)": 3.31, "rev-vdW-DF2": 2.85, "RPBE": 0.49, "ωB97M-V": 3.88}, "agreement": "The 4 methods with dispersion agree on the sign, and span 1.03 eV, or 27% of r²SCAN+rVV10's value. RPBE, without dispersion, has the same sign as r²SCAN+rVV10."}, {"quantity": "energy for the atom to leave as its plain halide", "definition": "[the starting surface] → [the surface without its Hf atom and 4 F] + HfF₄", "eV": {"r²SCAN+rVV10": 3.19, "HSE06-D3(BJ)": 2.64, "rev-vdW-DF2": 2.25, "ωB97M-V": 3.29}}, {"quantity": "energy of the whole removal from this site", "definition": "[the starting surface] + HNMe₂ → [the surface without its Hf atom and 4 F] + HfF₃(NMe₂) + HF", "eV": {"r²SCAN+rVV10": 4.29, "HSE06-D3(BJ)": 3.68, "rev-vdW-DF2": 3.3, "ωB97M-V": 4.38}}, {"quantity": "energy to take up the last ligand from another reagent", "definition": "[the starting surface] + Ga(NMe₂)₃ → [the surface with 1 NMe₂ on its Hf atom and 1 F fewer] + GaF(NMe₂)₂", "eV": {"r²SCAN+rVV10": -0.2, "HSE06-D3(BJ)": -0.31, "rev-vdW-DF2": -0.24, "RPBE": -0.01, "ωB97M-V": -0.2}, "agreement": "The 4 methods with dispersion agree on the sign, and span 0.11 eV, or 55% of r²SCAN+rVV10's value."}, {"quantity": "energy of the whole removal from this site by that reagent", "definition": "[the starting surface] + Ga(NMe₂)₃ → [the surface without its Hf atom and 4 F] + HfF₃(NMe₂) + GaF(NMe₂)₂", "eV": {"r²SCAN+rVV10": 3.55, "HSE06-D3(BJ)": 3.0, "rev-vdW-DF2": 2.61, "ωB97M-V": 3.69}}], "notes": ["With 1 NMe₂, 1 of the surface's own F has gone to a new site, and that state's energy includes this, on which the methods can differ much."], "states": {"about": "All of these are r²SCAN+rVV10's, unless a key names another method. An atom's number is its place in the cell, and a bonded neighbour is any atom within about 1.3 times the sum of the covalent radii. A slab's gap and edges are those of the whole thin slab at its k-points, surface states and underside included, so they aren't the material's own. Where a molecule has no bound empty level, its LUMO is a state of its box. The dipole is the whole cell's, and is positive where its positive end is on top. Numbers differ from state to state. Positions are those of the reacting atom, its ligands and their bonded neighbours, or of the atoms around a vacancy, with the vacuum along +z.", "each": [{"state": "the starting surface", "formula": "Hf₂₆O₂₆F₅₂", "other_starts_relaxed_by_dft_lie_higher_by_eV": [0.24], "bonded_neighbours_Å": {"Hf59": "F48 1.88, F13 2.02, F25 2.12, F28 2.12, F46 2.13, F42 2.18, O89 2.20"}, "bonds_that_tie_it_to_the_surface_Å": {"Hf59": [2.02, 2.12, 2.12, 2.13, 2.18, 2.2]}, "bader_charges_e": {"Hf59": 2.86}, "gap_eV": {"r²SCAN+rVV10": 4.99, "HSE06-D3(BJ)": 6.2}, "band_edges_from_the_vacuum_eV": {"r²SCAN+rVV10": {"highest_filled": -8.75, "lowest_empty": -3.75}, "HSE06-D3(BJ)": {"highest_filled": -9.54, "lowest_empty": -3.34}}, "dipole_e_Å": -0.16, "positions_Å": "F13 4.50 -0.51 15.27; F25 7.27 -3.07 15.65; F28 6.74 0.88 15.06; F42 4.94 -2.58 16.37; F46 8.11 -1.32 14.35; F48 6.92 -0.79 17.37; Hf59 6.40 -1.14 15.60; O89 5.67 -2.30 13.86"}, {"state": "the surface with 1 NMe₂ on its Hf atom and 1 F fewer", "formula": "Hf₂₆C₂H₆NO₂₆F₅₁", "other_starts_relaxed_by_dft_lie_higher_by_eV": [0.46, 0.46, 0.5, 0.53], "bonded_neighbours_Å": {"Hf58": "F47 1.89, F13 2.00, F28 2.09, F25 2.12, O88 2.11, N104 2.23"}, "bonds_that_tie_it_to_the_surface_Å": {"Hf58": [2.0, 2.09, 2.11, 2.12]}, "ligands'_bonds_to_metal_atoms_Å": ["NMe₂: N104–Hf52 2.24, N104–Hf58 2.23"], "rise_from_its_starting_place_Å": -0.09, "bader_charges_e": {"Hf58": 2.78, "N104": -1.29, "sum over the ligands": -0.52}, "gap_eV": {"r²SCAN+rVV10": 4.31, "HSE06-D3(BJ)": 5.51}, "band_edges_from_the_vacuum_eV": {"r²SCAN+rVV10": {"highest_filled": -7.43, "lowest_empty": -3.12}, "HSE06-D3(BJ)": {"highest_filled": -8.15, "lowest_empty": -2.65}}, "dipole_e_Å": 0.18, "positions_Å": "F13 4.33 -0.48 15.29; F25 8.08 -1.80 14.84; F28 6.71 1.02 15.09; F47 7.04 -0.80 17.23; Hf52 3.60 -2.57 14.78; Hf58 6.25 -0.97 15.51; O88 5.74 -2.29 13.94; N104 5.07 -2.61 16.46; C105 4.52 -2.24 17.79; C106 5.89 -3.83 16.62; H107 3.99 -1.29 17.72; H108 5.33 -2.14 18.52; H109 3.82 -3.00 18.14; H110 6.21 -4.22 15.65; H111 6.77 -3.64 17.24; H112 5.31 -4.63 17.08"}, {"state": "HNMe₂", "formula": "C₂H₇N", "bonded_neighbours_Å": {"H1": "N2 1.01"}, "bader_charges_e": {"H1": 0.34, "N2": -1.03}}, {"state": "HF", "formula": "HF", "bonded_neighbours_Å": {"H1": "F2 0.92"}, "bader_charges_e": {"H1": 0.72, "F2": -0.72}}, {"state": "the surface without its Hf atom and 4 F", "formula": "Hf₂₅O₂₆F₄₈", "other_starts_relaxed_by_dft_lie_higher_by_eV": [0.02, 0.18, 0.25, 0.31], "bonded_neighbours_Å": {"O84": "Hf52 2.00, Hf49 2.10, Hf50 2.25", "F23": "Hf49 1.91", "Hf52": "F45 1.90, F11 2.25, O84 2.00, O91 2.01, O81 2.18, O86 2.30", "F26": "Hf61 1.88", "Hf49": "F23 1.91, F5 2.12, O99 2.01, O85 2.07, O84 2.10, O98 2.19", "Hf61": "F26 1.88, F47 2.04, F34 2.06, F6 2.07, F33 2.09, F9 2.13, F17 2.20", "F44": "Hf70 1.89", "Hf54": "O81 2.01, O96 2.01, O99 2.02, O94 2.08, F24 2.04, F36 2.16"}, "gap_eV": {"r²SCAN+rVV10": 5.14, "HSE06-D3(BJ)": 6.32}, "dipole_e_Å": -0.27, "positions_Å": "F23 4.69 -2.60 16.43; F26 7.35 1.70 15.04; F44 -0.54 -2.48 16.90; Hf49 3.75 -2.59 14.77; Hf52 7.45 -3.10 13.52; Hf54 4.78 -5.40 12.50; Hf61 6.44 1.83 13.40; O84 5.61 -2.37 13.82"}, {"state": "HfF₃(NMe₂)", "formula": "HfC₂H₆NF₃", "bonded_neighbours_Å": {"Hf1": "F4 1.90, F3 1.90, F2 1.90, N5 1.99"}, "bader_charges_e": {"Hf1": 2.66, "F2": -0.72, "F3": -0.72, "F4": -0.71, "N5": -1.29}, "homo_lumo_gap_eV": {"r²SCAN+rVV10": 4.96, "HSE06-D3(BJ)": 5.78}, "positions_Å": "Hf1 7.86 9.25 9.48; F2 7.31 10.75 8.45; F3 6.28 8.40 10.15; F4 9.09 9.70 10.85; N5 8.76 7.96 8.26; C6 10.10 7.42 8.30; C7 7.98 7.47 7.14; H8 10.66 7.66 7.38; H9 10.09 6.33 8.41; H10 10.66 7.83 9.15; H11 8.43 7.74 6.18; H12 6.96 7.89 7.15; H13 7.88 6.38 7.17"}, {"state": "HfF₄", "formula": "HfF₄", "bonded_neighbours_Å": {"Hf1": "F5 1.89, F2 1.89, F4 1.89, F3 1.89"}, "bader_charges_e": {"Hf1": 2.78, "F5": -0.69}}, {"state": "Ga(NMe₂)₃", "formula": "GaC₆H₁₈N₃", "bonded_neighbours_Å": {"Ga1": "N11 1.81, N20 1.81, N2 1.81"}, "bader_charges_e": {"Ga1": 1.65, "N20": -1.27}}, {"state": "GaF(NMe₂)₂", "formula": "GaC₄H₁₂N₂F", "bonded_neighbours_Å": {"Ga1": "F2 1.76, N3 1.79, N12 1.79"}, "bader_charges_e": {"Ga1": 1.75, "F2": -0.75, "N12": -1.28}}]}, "run_times": ["r²SCAN+rVV10 relaxation in our DFT code, with the learned potential PET-MAD choosing the steps, 19 runs (99 to 112 atoms): 48 to 323 s each on 16 vCPUs (AMD EPYC, AMD EPYC 9755, Intel Xeon, Intel Xeon 6975P-C).", "r²SCAN+rVV10 single point in our DFT code, with a search for lower electronic states, 19 runs (99 to 112 atoms): 113 to 629 s each on 16 vCPUs (AMD EPYC, AMD EPYC 9755, Intel Xeon).", "search for low forms with the learned potential PET-MAD and D3(BJ), 5 runs (99 to 112 atoms): 1,331 to 4,129 s each on 16 vCPUs (AMD EPYC).", "search for low forms with the learned potential PET-MAD and D3(BJ) (104 atoms): 1,740 s on 32 vCPUs (AMD EPYC).", "rev-vdW-DF2 single point in our DFT code, with a search for lower electronic states, 4 runs (99 to 112 atoms): 53 to 150 s each on 16 vCPUs (AMD EPYC, AMD EPYC 9755).", "RPBE single point in our DFT code, with a search for lower electronic states, 4 runs (99 to 112 atoms): 50 to 140 s each on 16 vCPUs (AMD EPYC, AMD EPYC 9755, Intel Xeon).", "HSE06-D3(BJ) single point in our DFT code, with a search for lower electronic states, 2 runs (104 to 112 atoms): 24 s each on one H100.", "ωB97M-V single point in our DFT code, with a search for lower electronic states, 2 runs (104 to 112 atoms): 55 to 68 s each on one H100.", "search for a molecule's low forms with the learned potential OrbMol-v2, 6 runs (2 to 28 atoms): 16 to 105 s each on 8 vCPUs (AMD EPYC, Intel Xeon).", "r²SCAN+rVV10 relaxation of a molecule in our DFT code, with the learned potential OrbMol-v2 choosing the steps, 6 runs (2 to 28 atoms): 12 to 84 s each on 16 vCPUs (AMD EPYC).", "r²SCAN+rVV10 single point of a molecule in our DFT code, with a search for lower electronic states, 4 runs (2 to 13 atoms): 32 to 144 s each on 8 vCPUs (AMD EPYC).", "rev-vdW-DF2 single point of a molecule in our DFT code, with a search for lower electronic states, 4 runs (2 to 13 atoms): 18 to 73 s each on 8 vCPUs (AMD EPYC).", "RPBE single point of a molecule in our DFT code, with a search for lower electronic states, 4 runs (2 to 13 atoms): 9 to 48 s each on 8 vCPUs (AMD EPYC).", "HSE06-D3(BJ) single point of a molecule in our DFT code, with a search for lower electronic states, 2 runs (2 to 10 atoms): 19 to 29 s each on 8 vCPUs (AMD EPYC).", "ωB97M-V single point of a molecule in our DFT code, with a search for lower electronic states, 2 runs (2 to 10 atoms): 66 to 83 s each on 8 vCPUs (AMD EPYC).", "HSE06-D3(BJ) single point in our DFT code, with a search for lower electronic states, 2 runs (99 atoms): 599 to 848 s each on 16 vCPUs (AMD EPYC, Intel Xeon).", "ωB97M-V single point in our DFT code, with a search for lower electronic states, 2 runs (99 atoms): 1,665 to 1,842 s each on 16 vCPUs (AMD EPYC).", "HSE06-D3(BJ) single point of a molecule in our DFT code, with a search for lower electronic states, 4 runs (5 to 28 atoms): 11 to 15 s each on one H200.", "ωB97M-V single point of a molecule in our DFT code, with a search for lower electronic states, 3 runs (13 to 28 atoms): 17 to 29 s each on one H200.", "ωB97M-V single point of a molecule in our DFT code, with a search for lower electronic states (5 atoms): 17 s on one H100.", "r²SCAN+rVV10 single point of a molecule in our DFT code, with a search for lower electronic states, 2 runs (20 to 28 atoms): 36 to 44 s each on 16 vCPUs (AMD EPYC).", "rev-vdW-DF2 single point of a molecule in our DFT code, with a search for lower electronic states, 2 runs (20 to 28 atoms): 24 s each on 16 vCPUs (AMD EPYC).", "RPBE single point of a molecule in our DFT code, with a search for lower electronic states, 2 runs (20 to 28 atoms): 15 to 16 s each on 16 vCPUs (AMD EPYC)."]}